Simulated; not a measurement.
{"formula": "W3B2", "space_group": "P4/mbm", "property": "electric field gradients and quadrupole couplings", "method": {"name": "r²SCAN", "program": "dft", "known_error": "In our tests on 74 crystals, 83 quadrupole couplings of various elements lay typically 10% from the measured ones, and within 25% four times in five, though small ones can be far off."}, "notes": ["The gradients are for atoms at rest. Vzz is the tensor's principal value of largest size. A coupling is the size of eQVzz/h, for the isotope's tabulated quadrupole moment Q (Stone, IAEA, INDC(NDS)-0833, 2021). A site's number counts its element's sites in the structure's order.", "Spin–orbit coupling is left out, which can move the gradients at and beside W. In our tests it moved some heavy elements' by next to nothing, and Bi's in Bi₂Se₃ by over half.", "We haven't compared a gradient at W1 and W2 with measurement, so the known error doesn't cover it."], "caution": "Some of these results are doubtful; see the notes after them.", "structure": {"cell": {"a": 6.029, "c": 3.158}, "sites": [["W", "2a", 0, 0, 0], ["W", "4h", 0.1688, 0.6688, 0.5], ["B", "4g", 0.3828, 0.8828, 0]], "relaxed_in": "r²SCAN", "starting_structure": "a calculated one, made by putting other elements into a structure from the Materials Project or the Crystallography Open Database and relaxing it with the learned potential PET-OMat"}, "values": {"sites": {"W1": {"Vzz_1e21_V_per_m2": 0.49, "asymmetry": 0.0}, "W2": {"Vzz_1e21_V_per_m2": -7.66, "asymmetry": 0.16}, "B": {"Vzz_1e21_V_per_m2": 0.5, "asymmetry": 0.33, "Vzz_axis": "at right angles to c (towards a neighbouring B)", "isotope": "11B", "quadrupole_coupling_size_MHz": 0.493, "highest_NQR_line_MHz": 0.251}}}, "ground_state": {"method": "r²SCAN", "program": "dft", "energy_above_hull_meV_per_atom": 34, "magnetic_order": "none"}, "notes_on_the_results": {"notes": ["By Löwdin's projections, B's p orbital along the axis of Vzz holds 0.84 electrons, and the two across it 0.95 each on average. These counts move charge from anions to cations, so they compare only between sites with like neighbours, and to about 0.03 electron. In our tests an imbalance of under 0.2 electron followed the gradient poorly.", "At W1 and W2, a coarser mesh of k-points may change the gradient by up to a quarter, or by 0.04 × 10²¹ V/m² where it is small."]}, "run_times": {"this_property": ["r²SCAN single point with electric field gradients (10 atoms, 3,332 k-points): 9 s on 16 vCPUs (AMD EPYC).", "r²SCAN single point with electric field gradients (10 atoms, 1,620 k-points): 17 s on 4 vCPUs (AMD EPYC).", "r²SCAN single point (10 atoms, 704 k-points): 13 s on 4 vCPUs (AMD EPYC).", "Together these used 4.4 vCPU-minutes."]}}